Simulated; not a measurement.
{"formula": "ErPO4", "space_group": "I4_1/amd", "property": "point defect", "of": {"defect": "interstitial O"}, "method": {"name": "DD-RSH-CAM supercell at one k-point, with the atoms held where r²SCAN left them after a search in PBEsol, and corrected for its size", "program": "VASP 6.6.1, with our DFT code for the band gap and the permittivities, and pydefect 0.10.1 for the correction"}, "notes": ["Charges from +2 to −2 were calculated, in a supercell of 72 atoms whose images lie 9.7 Å apart. There, at one mean-value k-point, away from Γ, VASP relaxed 16 defect structures with PBEsol, and then, with r²SCAN, the best at each charge that the defect held. A relaxation stops, often at its first step in the second functional, once it is predicted to gain under 4 meV more in the first or 8 meV in the second, and that gain is counted. One that runs out of steps may have up to 50 meV left. The size correction (after Kumagai and Oba) uses a static permittivity of 8.0 to 9.2 by axis.", "VASP then ran DD-RSH-CAM on five of the defect's structures and on the perfect cell, with the atoms held. Those are the states that were stable in r²SCAN or might become so, and the hybrid hasn't tested any other charge. The valence-band top is the perfect cell's highest level, moved by r²SCAN's step from its k-point to the true top, and the gap of 10.1 eV is DD-RSH-CAM's by our DFT code. The 4f electrons of Er are held in the core, so any band edge, level or trapping that they would bring is left out. DD-RSH-CAM's share of exact exchange falls from 100% at short range to 32% at long range, which is the inverse of the crystal's electronic permittivity, and is half way between at 0.3 Å.", "Each charge's spin was chosen at a k-point that splits degenerate levels, and in PBEsol unless another came close there, so a higher one may be the true one. Only its likeliest places were calculated, so a lower one may have been missed. Only the nearest neighbours are listed, so longer bonds may be left out.", "In our tests on nine oxides of Zn, Cd or main-group metals, DD-RSH-CAM's gap was always wider than the measured one, by 0.7 eV on average. So this gap may be too wide, and levels may lie nearer one edge or both than is given.", "The remaining notes are on the crystal's structure and ground state.", "Er is calculated as trivalent, with its 4f electrons held in the core, so their moment and levels are left out. Its PAW file is pslibrary's, regenerated with an added f projector that was set by agreement with VASP.", "The gap in r²SCAN is usually too narrow, but the 4f levels that are left out, above all Pr's and Tb's, can really lie inside a wide gap, and make the real one narrower still."], "caution": "Some of these results are doubtful; see the notes after them.", "structure": {"origin_choice": 2, "cell": {"a": 6.835, "c": 5.971}, "sites": [["Er", "4a", 0, 0.75, 0.125], ["P", "4b", 0, 0.25, 0.375], ["O", "16h", 0, 0.0741, 0.2138]], "relaxed_in": "r²SCAN", "starting_structure": "a measured one from the Crystallography Open Database"}, "values": {"host_band_gap_eV": 10.12, "stable_charges": [1, 0, -1, -2], "transition_levels": [{"charges": "+1/0", "above_valence_band_eV": 2.34, "below_conduction_band_eV": 7.78}, {"charges": "0/-1", "above_valence_band_eV": 5.51, "below_conduction_band_eV": 4.61}, {"charges": "-1/-2", "above_valence_band_eV": 5.81, "below_conduction_band_eV": 4.31}]}, "ground_state": {"method": "r²SCAN", "program": "our DFT code", "energy_above_hull_meV_per_atom": 0, "magnetic_order_without_4f_moments": "none"}, "notes_on_the_results": {"notes": ["As the Fermi level rises through the gap, the defect's charge goes from +1 to 0, then −1, then −2. (+1/0) lies 2.34 eV above the valence-band top and 7.78 eV below the conduction-band bottom. (0/−1) lies 5.51 eV above the valence-band top and 4.61 eV below the conduction-band bottom. (−1/−2) lies 5.81 eV above the valence-band top and 4.31 eV below the conduction-band bottom.", "Counting from the valence-band top, the study from r²SCAN's energies, in HSE06's gap of 8.1 eV, has (+1/0) at 1.07 eV; (0/−1) at 3.73 eV; (−1/−2) at 4.41 eV. That puts (+1/0) 7.01 eV, (0/−1) 4.35 eV and (−1/−2) 3.67 eV below HSE06's conduction-band bottom.", "At a charge of −2, it has 2 Er at 2.00 Å and 2 O at 2.43 Å, and 2 O atoms have moved 0.6 to 0.7 Å away from it. At a charge of −1, with one unpaired electron and 88% of the atoms' spin on two O, it has 1 P at 1.78 Å, 1 O at 1.95 Å and 2 Er at 2.27 to 2.34 Å, and one O atom has moved 1.1 Å away from it. At a charge of 0, it has 1 O at 1.51 Å. At a charge of +1, with one unpaired electron and 68% of the atoms' spin on one O, it has 1 O at 1.38 Å.", "At a charge of +1, DD-RSH-CAM leaves a force of 2.6 eV/Å, net of any in the perfect cell, on an atom, so that state might gain up to some tenths of an eV by relaxing.", "The remaining notes are on the crystal's structure and ground state.", "Learned potentials relaxed some other structures of this formula and put them higher, and DFT didn't calculate them, so one may still be lower."], "on_the_method": {"known_error": "This sort of defect wasn't checked systematically, but donors' levels deeper than 0.1 eV were 0.4 eV from measured ones on average, and anion vacancies' 0.2 eV."}}, "run_times": {"this_property": ["Our DFT code, r²SCAN DFPT permittivity and Born charges with their ground state (12 atoms, 4×4×4 k-mesh): 77 s on 4 vCPUs (Intel Xeon).", "Our DFT code, RPA@r²SCAN dielectric matrix at one q-point with its ground state (12 atoms, 4 k-points, 1,252 empty bands, 150 eV screening cutoff): 31 s on 16 vCPUs (Intel Xeon).", "Our DFT code, DD-RSH-CAM single point (12 atoms, 32 k-points): 11 s on 16 vCPUs (AMD EPYC).", "Our DFT code, DD-RSH-CAM's screened stand-in single point with band energies (12 atoms, 32 k-points, bands at 1 k-point): 20 s on 16 vCPUs (AMD EPYC).", "Our DFT code, r²SCAN single point (12 atoms, 4×4×4 k-mesh): 5 s on 4 vCPUs (Intel Xeon 6975P-C).", "Our DFT code, HSE06 single point with band energies (12 atoms, 32 k-points, bands at 1 k-point): 18 s on 16 vCPUs (AMD EPYC).", "Our DFT code, r²SCAN single point with band energies (12 atoms, 5×5×5 k-mesh, bands at 4 k-points): 6 s on 4 vCPUs (AMD EPYC).", "Our DFT code, r²SCAN DFPT Γ-point phonons, permittivity and Born charges with their ground state (12 atoms, 4×4×4 k-mesh): 47 s on 16 vCPUs (AMD EPYC).", "pydefect, finite-size charge corrections, 19 runs: 2 to 3 s each on 4 vCPUs (AMD EPYC), summing to 40 s.", "Its runs, timed or not, include those on the perfect crystal, and the semilocal search for the defect's structures."]}}